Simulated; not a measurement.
{"formula": "MnNi4", "space_group": "I4/m", "property": "magnetic ground state among collinear orders", "method": {"name": "r²SCAN", "program": "dft", "known_error": "On metals of V to Ni other than oxides and halides in our tests, it told rightly whether a magnet has a net moment or is an antiferromagnet in 82 of 96, made strong magnets' net moments 14% too large on average, and gave moments to 13 of 22 that have no magnetic order. Its competing phases and elements may have used one too. Put on one zero, their energies agreed within 0.13 meV per atom in nine of ten, but about one magnetic run in fifty ended in another state."}, "notes": ["The moments are spins alone, and a site's is that within a sphere whose radius is about 0.4 of its atom's shortest bond.", "Moments that are too large can reverse the polarisation's sign, as they do in iron.", "In our tests r²SCAN made most magnetic metals' net moments too large, a few by over half. A weak moment can be several times too large, and even a large one may not be real."], "caution": "Some of these results are doubtful; see the notes after them.", "values": {"magnetic_order": "ferromagnetic", "kind_of_order_is_decided_in_this_method": true, "net_moment_μB_per_formula_unit": 6.47, "magnetisation_T": 1.36, "site_moments_μB": {"Mn": 3.56, "Ni": 0.78}, "spin_polarisation_at_fermi_level_percent": -58, "list_of_orders": [{"order": "parallel spins", "energy_meV_per_magnetic_atom": 0}, {"order": "spins opposed in none of the Mn–Mn pairs at 3.55 Å, half at 4.34 Å and all at 5.59 Å", "energy_meV_per_magnetic_atom": 58}, {"order": "spins opposed in half of the Mn–Mn pairs at 3.55 Å, 3/4 at 4.34 Å and 1/4 at 5.59 Å", "energy_meV_per_magnetic_atom": 62}, {"order": "spins opposed in none of the Mn–Mn pairs at 3.55 Å, all at 4.34 Å and none at 5.59 Å", "energy_meV_per_magnetic_atom": 62}, {"order": "spins opposed in all of the Mn–Mn pairs at 3.55 Å, half at 4.34 Å and half at 5.59 Å", "energy_meV_per_magnetic_atom": 63}]}, "measured": ["Measured on Ni0.8Mn0.2 (alloy): ordered moment 0.98 μB (for Mn, 96 K, in 20 kOe field, neutron diffuse scattering).", "Measured on Ni0.8Mn0.2 (alloy, Fm-3m): ordered moment 0.3 μB (for Ni, polarized-neutron diffuse scattering).", "Measured on Ni0.8Mn0.2 (alloy): saturation moment per atom 0.43 μB (96 K, at elevated temperature, not extrapolated to 0 K, magnetization)."], "structure": {"cell": {"a": 5.593, "c": 3.552}, "sites": [["Mn", "2a", 0, 0, 0], ["Ni", "8h", 0.195, 0.4027, 0]], "relaxed_in": "r²SCAN", "starting_structure": "a calculated one from the Alexandria database"}, "ground_state": {"method": "r²SCAN", "program": "dft", "energy_above_hull_meV_per_atom": 54}, "notes_on_the_results": {"notes": ["By their coarse meshes of k-points, the list's energies can be several meV off.", "The polarisation is averaged over about 0.1 eV, and is negative since it favours the minority spin.", "This is the lowest state found from eight collinear starts. The list's distances and energies, per Mn or Ni atom, are from rougher runs with fewer k-points, on the structure relaxed from parallel spins. With the two compared states relaxed and with the full k-points, the best other state lies 57 meV per Mn or Ni atom higher. The list leaves out further states, from +65 up."]}}